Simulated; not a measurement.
{"formula": "C10H16Cl2Si2", "space_group": "P2_1/c", "property": "band gap", "method": {"name": "HSE06, without phonons or spin–orbit coupling, but for the values that name the coupling", "program": "dft", "known_error": "In our tests on crystals of molecules or rare-gas atoms, HSE06's gap was 2 to 4.6 eV narrower than our G₀W₀'s and 3.8 narrower than one measured band gap, though 0.3 above one edge of absorption."}, "notes": ["Coordinates of k are in the reciprocal axes of the conventional cell."], "structure": {"cell": {"a": 6.351, "b": 10.115, "c": 11.491, "beta": 117.14}, "sites": [["Si", "4e", 0.1023, 0.2176, 0.2316], ["C", "4e", 0.0415, 0.0949, 0.0988], ["C", "4e", 0.1642, 0.7542, 0.248], ["C", "4e", 0.1852, 0.5436, 0.4774], ["C", "4e", 0.2257, 0.0494, 0.0743], ["C", "4e", 0.3543, 0.1637, 0.3869], ["H", "4e", 0.1216, 0.6749, 0.6688], ["H", "4e", 0.2249, 0.6633, 0.2214], ["H", "4e", 0.3085, 0.7047, 0.8361], ["H", "4e", 0.3324, 0.5771, 0.4615], ["H", "4e", 0.3123, 0.0684, 0.4163], ["H", "4e", 0.4042, 0.086, 0.1329], ["H", "4e", 0.3819, 0.235, 0.4639], ["H", "4e", 0.5186, 0.1537, 0.3791], ["Cl", "4e", 0.2029, 0.1079, 0.6718]], "relaxed_in": "r²SCAN+rVV10", "starting_structure": "a measured one from the Crystallography Open Database"}, "values": {"band_gap_eV": 5.3, "gap_type": "direct", "valence_top_at": "Γ", "conduction_bottom_at": "Γ", "least_direct_gap_eV": 5.3, "band_gap_with_spin_orbit_eV": 5.3}, "ground_state": {"method": "r²SCAN+rVV10", "program": "dft", "energy_above_hull_meV_per_atom": 70, "band_gap_eV": 4.54, "magnetic_order": "none"}, "notes_on_the_results": {"notes": ["The conduction bands are as low at the zone-boundary point k = (0.5, 0, 0), to within 0.01 eV.", "Spin–orbit coupling doesn't change the gap in r²SCAN on this structure, and so is taken not to change HSE06's."]}, "run_times": {"this_property": ["HSE06 single point with band energies (60 atoms, 12 k-points, bands at 7 k-points): 20 s on 32 vCPUs (AMD EPYC).", "r²SCAN single point, 2 runs (60 atoms): 5 s (16 k-points) and 16 s (60 k-points) on 16 vCPUs (AMD EPYC).", "r²SCAN single point with band energies, 2 runs (60 atoms, 16 k-points): 12 s (bands at 30 k-points) and 18 s (bands at 69 k-points) on 16 vCPUs (AMD EPYC).", "r²SCAN+SOC single point with band energies (60 atoms, 16 k-points, with a search for the band edges over many further k-points): 24 s on 16 vCPUs (AMD EPYC).", "Together these used 31 vCPU-minutes.", "Of these, the runs added for a study of the band edges with spin–orbit coupling (methods run: r²SCAN, r²SCAN+SOC) used 20 vCPU-minutes.", "A calculation may also rest on runs that weren't added for it."]}}